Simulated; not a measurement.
{"formula": "LaPdAs", "space_group": "P6_3/mmc", "property": "orbital make-up of the electronic states", "method": {"name": "r²SCAN, with Löwdin's projections of the states", "program": "our DFT code", "known_error": "In our tests on 61 crystals, our DFT code and VASP agreed within 0.05 eV on a centre and 1 point on a share nine times in ten, but another choice of orbitals often changes a share by 10 to 60% of itself, and typically moves a centre by 0.1 eV, or by 0.3 for an early metal's d and 0.7 for a metal's p."}, "notes": ["Our DFT code projects the states on free atoms' orbitals, made orthogonal by Löwdin's method, and our own script averages over energy, so counts and shares are approximate.", "A shell's centre is the mean energy of the middle 80% of its filled states, over all its element's atoms, and its marks are the means around their 10% and 90% points. Its count includes its share of the bonds, so a formally empty shell has one too.", "Energies are from the Fermi level, and states are counted down to −12 eV, or −17 for La 5d, As 4s and As 4p. A shell may have gaps between its marks, so its centre is a mean and needn't be a level. Weight in a distant band can pull a mark far out, and the centre too.", "Densities of states are of both spins, and are converged to about 5%, except beside narrow peaks and in dips. Those at the Fermi level are averaged over about 0.1 eV, so beside a steep edge they take in its tail.", "The rest of the states lies in shells that aren't named, such as most elements' outer s, or in no orbital, as between the atoms. Most metals' empty p shells aren't projected on, so their neighbours' counts and shares take in part of that weight.", "The d shell of La is wide enough to take in part of the neighbours' states, so its weight in the filled states and at the Fermi level can be too high.", "The f shell of La is empty in the free atom, so its count is mixed in from other states, and its weight in the filled states and at the Fermi level depends much on the projection."], "values": {"filled_shells": {"La 5d": {"electrons_per_atom": 1.9, "centre_eV": -3.27, "lower_mark_eV": null, "upper_mark_eV": -1.3}, "La 4f": {"electrons_per_atom": 0.2, "centre_eV": -2.34, "lower_mark_eV": -5.1, "upper_mark_eV": -0.8}, "Pd 4d": {"electrons_per_atom": 9.3, "centre_eV": -3.68, "lower_mark_eV": -5.1, "upper_mark_eV": -2.1}, "As 4s": {"electrons_per_atom": 1.5, "centre_eV": -11.55, "lower_mark_eV": -11.8, "upper_mark_eV": -8.6}, "As 4p": {"electrons_per_atom": 3.8, "centre_eV": -3.43, "lower_mark_eV": -5.4, "upper_mark_eV": -1.4}}, "states_at_the_fermi_level_per_eV_per_atom": 0.11, "mean_states_per_eV_per_atom_in_ranges_from_the_fermi_level": {"−1.5 to 0 eV": 0.32, "−0.3 to 0 eV": 0.046, "0 to 0.3 eV": 0.78, "0 to 1.5 eV": 0.59}, "shares_at_the_fermi_level_percent": {"La 5d": 65, "As 4p": 11, "Pd 4d": 6, "La 4f": 5, "the rest": 12}, "states_at_the_fermi_level_per_eV_per_atom_of_its_element": {"La 5d": 0.22, "La 4f": 0.016, "Pd 4d": 0.021, "As 4s": 0.001, "As 4p": 0.038}}, "structure": {"cell": {"a": 4.408, "c": 8.004}, "sites": [["La", "2a", 0, 0, 0], ["Pd", "2c", "1/3", "2/3", 0.25], ["As", "2d", "1/3", "2/3", 0.75]], "relaxed_in": "r²SCAN", "starting_structure": "a calculated one from the Open Quantum Materials Database"}, "ground_state": {"method": "r²SCAN", "program": "our DFT code", "energy_above_hull_meV_per_atom": 0, "magnetic_order": "none"}, "notes_on_the_results": {"notes": ["Part of La 5d lies far down, among the s bands, which pull its lower mark down to −8.2 eV, so that isn't given as a value.", "Within 1.5 eV of the Fermi level the density of states, per eV and atom and averaged over about 0.1 eV, is highest (1.55) at the upper end of that range. Within 1.5 eV of the Fermi level it is lowest (0.043) at −0.15 eV.", "The remaining notes are on the crystal's structure and ground state.", "The crystal's relaxation began in space group P6_3mc with 6 atoms in the primitive cell, and ended within 0.03 Å of the higher symmetry of space group P6_3/mmc."]}, "run_times": {"this_property": ["Our DFT code, r²SCAN single point with density of states (6 atoms, 405 k-points, 2,312-point k-mesh for the density of states): 51 s on 4 vCPUs (AMD EPYC)."]}}